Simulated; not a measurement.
{"formula": "CaZn2(O2)(PO4)2", "space_group": "C2/c", "property": "band gap and magnetic moments under pressure", "method": {"name": "r²SCAN, from cells of slightly less and more volume with the shape and atoms relaxed, at 0 K", "program": "dft", "known_error": "In our tests of r²SCAN on nine mostly stiff crystals without moments, the gap's dE/d ln V was on average 1.0 eV from the measured one and its dE/dP 7 meV per GPa, though a soft crystal's error per GPa can be many times that, and those tests say nothing of a magnet's slopes."}, "notes": ["The remaining notes are on the crystal's structure and ground state.", "Where the moments lie on non-metals, the gap in r²SCAN can be far narrower than a hybrid functional's.", "r²SCAN can choose the wrong magnetic order, or give one to a crystal that really has none."], "structure": {"cell": {"a": 17.415, "b": 7.445, "c": 6.649, "beta": 109.12}, "sites": [["Ca", "4e", 0, 0.1209, 0.25], ["Zn", "8f", 0.2132, 0.4906, 0.4694], ["P", "8f", 0.1489, 0.1777, 0.6705], ["O", "8f", 0.0221, 0.4388, 0.0417], ["O", "8f", 0.0737, 0.0585, 0.6099], ["O", "8f", 0.1447, 0.2833, 0.4662], ["O", "8f", 0.1519, 0.2983, 0.857], ["O", "8f", 0.2275, 0.0576, 0.7322]], "relaxed_in": "r²SCAN", "starting_structure": "a calculated one from the Alexandria database"}, "values": {"gap_slope_with_pressure_meV_per_GPa": null, "gap_slope_with_log_volume_eV": null, "least_direct_gap_slope_with_log_volume_eV": null, "log_moment_slope_with_log_volume": null, "hydrostatic_bulk_modulus_GPa": null}, "ground_state": {"method": "r²SCAN", "program": "dft", "energy_above_hull_meV_per_atom": 36, "band_gap_eV": 1.83, "magnetic_order": "antiferromagnetic"}, "notes_on_the_results": {"notes": ["The atoms move on by up to 0.06 Å once they are relaxed more tightly, even with no strain, so the numbers that follow may be far off, and don't count as results. With 2% less and more volume (steps of 0.02 in ln V), and the shape and atoms relaxed, in the same magnetic order, the pressure changes by +1.07 and −0.96 GPa, which is a bulk modulus of 51.0 GPa. Each 1% of volume changes a by 0.23%, b by 0.39% and c by 0.45%, and the angles too. The r²SCAN gap changes by −75 meV when squeezed and by +81 meV when stretched, so dE/d ln V is 3.90 eV and dE/dP is −76.6 meV per GPa. The least direct gap changes by −73 meV when squeezed and by +80 meV when stretched, so its dE/d ln V is 3.82 eV and its dE/dP is −75.0 meV per GPa. The integral of the spin density's size, which is 0.14 μB per atom, changes by −0.05% when squeezed and by +0.07% when stretched, so d ln m/d ln V is 0.03."]}, "run_times": {"this_property": ["r²SCAN relaxation in a fixed cell, 9 runs (30 atoms, 84 k-points, spin-polarised): from 52 s (4 steps) to 1.9 min (7 steps) on 16 vCPUs (AMD EPYC), summing to 12 min.", "r²SCAN single point with band energies, 3 runs (30 atoms, 84 k-points, bands at 50 k-points, spin-polarised): 38 to 46 s each on 16 vCPUs (AMD EPYC), summing to 2.1 min.", "Together these used 3.7 vCPU-hours."]}}